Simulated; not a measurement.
{"what": "The passage of one Zn atom through monolayer 1T-HfS₂ with no defect.", "series": ["Metals through monolayer 1T-HfS₂ with no defect (the metal changes)", "Zn through openings in monolayer 1T-HfS₂ (the opening changes)", "Zn through sheets with no defect (the sheet changes)"], "method": "Plane-wave PAW DFT in our DFT code, with a smooth cutoff about 360 eV, Gaussian smearing of 0.01 eV, a dipole correction and a search for lower electronic states at each minimum and top. Structures, and every value that names no other method, are from r²SCAN+rVV10 on Γ alone, at its own lattice constant. The values of HSE06+rVV10, rev-vdW-DF2, RPBE are single points at those structures, and not their own minima or saddles. HSE06's rVV10 has our DFT code's own fitted damping. RPBE has no dispersion. Each value under energies includes the change that r²SCAN+rVV10 gave on a Γ-centred 3×3 k-mesh. The periodic cell is neutral, with one guest, and the sheet free-standing, with no substrate, metal film or field. Energies are static, with no zero-point or thermal terms, and with collinear spin and no spin–orbit coupling.", "search": "The learned potential PET-MAD-S 1.6 proposed the structures: it dropped the atom on up to ten spots of each face (or of one, where they're alike) and put it at 16 random places in the sheet, all within 2.4 Å of the cell's middle, and relaxed 11 ways through, of which 1 had its minima relaxed in DFT. The minima and tops given here were then relaxed in r²SCAN+rVV10, with every atom free and the cell fixed, the tops by a climbing elastic band. The atom was also dropped on any of the usual sites that those lacked in r²SCAN+rVV10 itself. The path is the lowest over all those hops, which may be joined through copies by symmetry. Hops that looked far lower than the highest weren't climbed. No path was tried on which the atom stays behind in place of one of the sheet's, so a lower route may exist.", "lab_check": "The barriers are unchecked, as we found no measured one for a metal's passage through a known opening. Against related measurements, mostly on supported sheets or bulk crystals, r²SCAN+rVV10 missed two of our marks. Taking a top under the free atom's energy plus 0.3 eV as passable, it gave 4 of 5 reported outcomes (3 of them inferred with DFT's help), but not the only one that was blocked, Au at bilayer silica. For K on graphene it gave a binding 46% (0.46 eV) stronger, and a height just over 7% lower, than those on graphite, against marks of 25% and 7%. It met our marks on 6 bond lengths in graphene's holes (1.2% off on average; 4 are EXAFS fits of N-doped carbon powders) and on adatoms' sites and magnetism (5 of 6 right, but not Co's site).", "known_errors": "The search can miss a lower path or minimum. A second one, with other random starts and twice the effort, moved 5 of 58 random cases' barriers by over 0.1 eV: one down by 0.4 eV (53%), and four up by 8 to 14%. Another learned potential led DFT to a barrier over 0.1 eV lower in 2 of 27 (by 4 to 5%), and to such a deeper minimum in 1 of 28 (by 7% of its binding). Cells about twice as large moved 10 barriers by 0.05 eV on average (1.5% of their mean, but 45% of the smallest), and their binding energies by up to 7%, though the cases that depend most on the k-mesh weren't among them. In 4 cases VASP, on the same structures, differed by up to 0.02 eV in the barrier (at most 8%) and up to 0.13 eV in the binding energy (29% of that one).", "definitions": "A minimum counts if the guest has pulled none of the sheet's atoms from its place, or else only where no other was found. A landing is the lowest such one that an atom dropped from that side relaxed into, which can lie within the sheet, or at which the proposed paths stopped at over 1.9 Å from the middle on that side, if the way from there has the same top. A barrier is the path's top over that landing, so it leaves out the energy to get away again afterwards. The binding energy is the free atom's and the empty sheet's, less that of the deepest minimum that counts, which needn't lie on the path. A height is over the sheet's middle plane, as that lies about the atom. The solid metal is hcp Zn.", "doubts": ["Some of these results are doubtful; see the notes after them."], "empty_sheet": {"cell": "Hf16S32", "unstrained_lattice_constant_A": 3.633, "faces_are_alike": true, "widest_straight_channel_radius_to_the_nuclei_A": 1.21, "cell_moment_muB": {"r²SCAN+rVV10": 0.0, "HSE06+rVV10": 0.0, "rev-vdW-DF2": 0.0, "RPBE": 0.0}, "highest_filled_and_lowest_empty_level_from_the_upper_vacuum_eV": {"r²SCAN+rVV10": [-6.69, -5.09], "HSE06+rVV10": [-7.04, -4.94]}}, "free_atom_moment_muB": {"r²SCAN+rVV10": 0.0, "HSE06+rVV10": 0.0, "rev-vdW-DF2": 0.0, "RPBE": 0.0}, "energies": {"barrier_from_above_eV": {"r²SCAN+rVV10": 3.42, "HSE06+rVV10": 3.7, "rev-vdW-DF2": 3.42, "RPBE": 3.68}, "binding_energy_eV": {"r²SCAN+rVV10": 0.18, "HSE06+rVV10": 0.19, "rev-vdW-DF2": 0.15, "RPBE": -0.15}, "top_over_the_free_atom_eV": {"r²SCAN+rVV10": 3.23, "HSE06+rVV10": 3.5, "rev-vdW-DF2": 3.27, "RPBE": 3.83}, "deepest_minimum_over_the_solid_metal_eV": {"r²SCAN+rVV10": 1.51}, "top_over_the_solid_metal_eV": {"r²SCAN+rVV10": 4.92}}, "agreement": {"barrier_from_above": "The 4 functionals span 0.28 eV (8% of r²SCAN+rVV10's value), and agree on the sign.", "binding_energy": "The 4 functionals span 0.34 eV (189% of r²SCAN+rVV10's value), and differ in sign.", "top_over_the_free_atom": "The 4 functionals span 0.60 eV (19% of r²SCAN+rVV10's value), and agree on the sign."}, "rates": {"about": "log₁₀ of the passages a second of an atom at the upper landing, by Arrhenius's law with an assumed, and not calculated, attempt frequency of 10¹³ per second. It leaves out getting away on the far side, and the atom's leaving by easier ways.", "at_100_C": {"r²SCAN+rVV10": -33.2, "HSE06+rVV10": -37.0, "rev-vdW-DF2": -33.2, "RPBE": -36.7, "spread_in_decades": 3.8}, "at_400_C": {"r²SCAN+rVV10": -12.6, "HSE06+rVV10": -14.7, "rev-vdW-DF2": -12.6, "RPBE": -14.6, "spread_in_decades": 2.1}}, "landing_from_above": {"height_A": 3.93, "nearest_neighbours_A": {"S": [3.23, 3.24, 3.24]}, "guest_hirshfeld_moment_muB": 0.0, "guest_bader_charge_e": 0.12, "largest_move_of_a_sheet_atom_A": 0.04, "cell_moment_muB": {"r²SCAN+rVV10": 0.0, "HSE06+rVV10": 0.0, "rev-vdW-DF2": 0.0, "RPBE": 0.0}, "highest_filled_and_lowest_empty_level_from_the_upper_vacuum_eV": {"r²SCAN+rVV10": [-5.91, -5.09], "HSE06+rVV10": [-5.99, -4.92]}}, "top_of_the_path": {"height_A": 0.08, "nearest_neighbours_A": {"S": [2.13, 2.32, 2.32], "Hf": [2.52, 2.71, 2.71]}, "guest_hirshfeld_moment_muB": 0.0, "guest_bader_charge_e": 0.63, "sheet_bonds_opened": ["Hf–S from 2.54 to 4.44 Å"], "largest_move_of_a_sheet_atom_A": 1.09, "cell_moment_muB": {"r²SCAN+rVV10": 0.0, "HSE06+rVV10": 0.0, "rev-vdW-DF2": 0.0, "RPBE": 0.0}, "about_the_moments": "On the finer k-mesh r²SCAN+rVV10 gives the cell 0.23 μB, so these moments, and the splitting of any levels, come partly from the coarser one.", "highest_filled_and_lowest_empty_level_from_the_upper_vacuum_eV": {"r²SCAN+rVV10": [-5.24, -5.08], "HSE06+rVV10": [-5.28, -4.94]}, "energy_of_bending_the_sheet_alone_eV": 3.89}, "path": {"about": "From above to below, in r²SCAN+rVV10, without the finer mesh. Energies count from the landing from above, and the images' include the smearing's entropy.", "steps": [{"minimum_eV": 0.0, "height_A": 3.93, "nearest_neighbours_A": {"S": [3.23, 3.24, 3.24]}}, {"hop": "climbed", "top_eV": 2.89, "images_height_A": [3.93, 4.29, 3.35, 2.45, 1.34, 0.08, -1.59, -2.69, -3.93], "images_eV": [0.0, 0.04, 0.24, 0.54, 1.55, 2.89, 0.83, 0.19, 0.0], "images_cell_moment_muB": [0, 0, 0, 0, 0, 0, 0, 0, 0]}, {"minimum_eV": 0.0, "height_A": -3.93, "nearest_neighbours_A": {"S": [3.23, 3.24, 3.24]}}]}, "structures": {"about": "Cartesian positions in Å, from r²SCAN+rVV10, of the guest and of 24 of the sheet's atoms about its way.", "cell": [[14.533, 0.0, 0.0], [-7.267, 12.586, 0.0], [0.0, 0.0, 17.0]], "empty": ["Hf -0.91 1.57 0.00", "S 0.91 0.52 1.44", "S -0.91 -0.52 -1.44", "Hf -2.73 4.72 0.00", "S -0.91 3.67 1.44", "S -2.72 2.62 -1.44", "Hf 0.91 -1.57 0.00", "S 2.73 -2.62 1.44", "S 0.91 -3.67 -1.44", "Hf 2.72 1.57 0.00", "S 4.54 0.53 1.44", "S 2.73 -0.52 -1.44", "Hf 0.91 4.72 0.00", "S 2.72 3.67 1.44", "S 0.91 2.62 -1.44", "Hf 4.54 -1.57 0.00", "S 4.54 2.62 -1.44", "Hf -4.54 1.57 0.00", "S -2.73 0.53 1.44", "S -4.54 -0.52 -1.44", "Hf -0.91 -4.72 0.00", "Hf -2.72 -1.57 0.00", "S -0.91 -2.62 1.44", "S -2.72 -3.67 -1.44"], "landing_from_above": ["Zn -0.91 -0.52 3.91", "Hf -0.91 1.58 -0.03", "S 0.89 0.51 1.43", "S -0.91 -0.52 -1.46", "Hf -2.72 4.72 0.00", "S -0.91 3.66 1.43", "S -2.74 2.63 -1.44", "Hf 0.91 -1.57 -0.03", "S 2.71 -2.62 1.43", "S 0.91 -3.68 -1.44", "Hf 2.72 1.57 0.02", "S 4.54 0.52 1.44", "S 2.74 -0.52 -1.44", "Hf 0.91 4.72 0.00", "S 2.72 3.67 1.44", "S 0.92 2.63 -1.44", "Hf 4.54 -1.57 0.00", "S 4.54 2.62 -1.43", "Hf -4.54 1.57 0.02", "S -2.71 0.51 1.43", "S -4.55 -0.52 -1.44", "Hf -0.91 -4.71 0.02", "Hf -2.73 -1.57 -0.04", "S -0.91 -2.60 1.43", "S -2.73 -3.68 -1.44"], "top_of_the_path": ["Zn 0.47 0.78 0.23", "Hf -1.51 1.92 -0.84", "S 1.39 0.24 2.07", "S -0.73 -0.48 -1.31", "Hf -2.86 4.87 -0.21", "S -1.09 3.54 1.04", "S -3.24 2.92 -2.03", "Hf 1.13 -1.84 0.47", "S 2.97 -2.82 1.68", "S 0.94 -3.58 -1.30", "Hf 3.06 1.51 0.47", "S 4.84 0.41 1.68", "S 2.74 -0.53 -1.08", "Hf 0.86 4.73 -0.02", "S 2.65 3.73 1.54", "S 0.96 2.44 -1.31", "Hf 4.65 -1.64 0.12", "S 4.48 2.56 -1.30", "Hf -4.74 1.61 -0.21", "S -2.70 0.75 1.04", "S -4.54 -0.56 -1.57", "Hf -0.91 -4.70 0.09", "Hf -2.76 -1.54 -0.02", "S -0.99 -2.59 1.54", "S -2.68 -3.65 -1.43"]}, "notes_on_the_results": {"doubts": ["The finer k-mesh moved r²SCAN+rVV10's barrier from 2.90 to 3.42 eV, so it probably depends on the cell's size too."]}, "run_times": ["relaxation with r²SCAN+rVV10 in our DFT code (3 atoms): 8 s on 8 vCPUs (AMD EPYC).", "starting structures, relaxed by the learned potential PET-MAD-S 1.6 (48 atoms): 26 s on 4 vCPUs (AMD EPYC).", "r²SCAN+rVV10 relaxations in our DFT code, with searches for lower electronic states, 7 runs (48 to 49 atoms): 41 to 255 s each on 16 vCPUs (AMD EPYC, Intel Xeon).", "a search for resting places and paths, by the learned potential PET-MAD-S 1.6 (49 atoms): 340 s on 8 vCPUs (AMD EPYC).", "r²SCAN+rVV10 climbing elastic band in our DFT code, with a search for lower electronic states at its top (49 atoms): 473 s on 16 vCPUs (Intel Xeon).", "single points in our DFT code, with searches for lower electronic states, by r²SCAN+rVV10, rev-vdW-DF2, RPBE, 4 runs (1 to 49 atoms): 23 to 620 s each on 16 vCPUs (AMD EPYC, Intel Xeon).", "HSE06+rVV10 single point in our DFT code, started from r²SCAN+rVV10's, with searches for lower electronic states, 2 runs (49 atoms): 33 to 57 s each on one H100.", "single points in our DFT code, with searches for lower electronic states, by r²SCAN+rVV10 (48 atoms): 88 s on 16 vCPUs (Intel Xeon).", "HSE06+rVV10 single point in our DFT code, started from r²SCAN+rVV10's, with searches for lower electronic states, 2 runs (1 to 48 atoms): 18 to 22 s each on one H200.", "r²SCAN+rVV10 relaxation of the solid metal in our DFT code (2 atoms): 17 s on 8 vCPUs (AMD EPYC)."]}